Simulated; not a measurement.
{"formula": "BaZnSn2", "space_group": "Cmcm", "property": "Bader charges", "method": {"name": "r²SCAN, with Bader's analysis of the density", "program": "our DFT code", "known_error": "In our tests on over 100 crystals, our DFT code's and VASP's mean charges of an element differed by 0.01 e in the median, and by about 0.3 e at most, in perchlorates, where our DFT code's match a calculation with all the electrons."}, "notes": ["Sites are numbered by element in the order of the structure's list, and are given only where an element's atoms differ by 0.05 e or more.", "A Bader charge is not an oxidation state: in a salt it's usually smaller, and in an alloy it also counts how the atoms share the space.", "Our own script averages the atoms' charges, and gives any maximum of the density on a bond between two like atoms of a non-metal or metalloid to those atoms.", "Electrons between the atoms, as in an electride, count as an atom's unless the density has a maximum there.", "The values leave out spin–orbit coupling."], "values": {"mean_charges_e": {"Ba": 1.25, "Zn": -0.12, "Sn": -0.57}, "charges_of_unlike_sites_e": {"Sn1": -0.71, "Sn2": -0.42}, "mean_basin_volumes_Å3": {"Ba": 29.1, "Zn": 19.6, "Sn": 34.0}}, "structure": {"cell": {"a": 5.058, "b": 19.381, "c": 4.759}, "sites": [["Ba", "4c", 0, 0.1061, 0.25], ["Zn", "4c", 0, 0.3213, 0.25], ["Sn", "4c", 0, 0.4587, 0.25], ["Sn", "4c", 0, 0.751, 0.25]], "relaxed_in": "r²SCAN", "starting_structure": "a calculated one from the Alexandria database"}, "ground_state": {"method": "r²SCAN", "program": "our DFT code", "energy_above_hull_meV_per_atom": 15, "magnetic_order": "none"}, "run_times": {"this_property": ["Our DFT code, r²SCAN single point with Bader charges (8 atoms, 384 k-points): 35 s on 4 vCPUs (AMD EPYC)."]}}